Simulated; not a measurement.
{"formula": "W2Ni5Ir2", "space_group": "P-1", "property": "optical response and colour of a metal", "method": {"name": "r²SCAN", "program": "dft", "known_error": "In our tests on 21 metals, its reflectance near 633 nm missed the measured one by 4 percentage points in the median, but by 19 to 28 in copper, TiN and AuAl₂, and in an earlier test by 38 in VN."}, "notes": ["The spectrum is that of independent particles, without local fields or spin–orbit coupling. The free electrons' damping isn't calculated, but taken as 0.1 eV. The transitions between bands are smeared by 0.1 eV, and their lifetimes, which would smooth peaks and dips, are left out.", "A reflectance is a flat surface's at normal incidence, and the colour is that of its mirror reflection in daylight. They and ε are means over polarisations. The film is free-standing and has that mean ε, and the sunlight is AM1.5G. The sphere is far smaller than the wavelength, and a value for a range is a mean over photon energy.", "The lowest plasmon is taken as the first energy at which ε₁ rises through zero with an ε₂ under 2, or under 5 if that zero is sharp."], "values": {"unscreened_plasma_energy_of_free_electrons_eV": 3.04, "least_unscreened_plasma_energy_over_polarisations_eV": 2.8, "polarisation_of_plasmon_and_onset": "in the direction in which the crystal conducts best", "lowest_plasmon_eV": null, "interband_onset_eV": null, "reflectance_percent": {"450 nm": 62, "550 nm": 60, "633 nm": 61, "650 nm": 61}, "permittivity_at_633_nm": {"ε1": 1.7, "ε2": 32}, "interband_ε2": {"0.5 eV": 129, "0.75 eV": 82, "1 eV": 61, "1.25 eV": 48, "1.5 eV": 38, "2 eV": 32, "3 eV": 26, "5 eV": 9.2}, "colour_CIELAB": {"L*": 82, "a*": 1, "b*": -1, "C*": 1}, "sunlight_absorbed_by_an_opaque_piece_percent": 35, "daylight_through_a_10_nm_film_percent": 13, "width_of_hyperbolic_range_eV": 0.0, "absorption_of_a_small_sphere_in_water_um2_per_um3": {"400 to 700 nm": 8.7, "700 to 1350 nm": 3.4}, "mean_interband_ε2_from_800_to_2500_nm": 66}, "structure": {"cell": {"a": 4.477, "b": 4.542, "c": 5.839, "alpha": 83.27, "beta": 75.05, "gamma": 80.38}, "sites": [["W", "2i", 0.4366, 0.8812, 0.2381], ["Ni", "1a", 0, 0, 0], ["Ni", "2i", 0.1025, 0.227, 0.56], ["Ni", "2i", 0.2206, 0.4359, 0.1087], ["Ir", "2i", 0.3276, 0.6769, 0.6771]], "relaxed_in": "r²SCAN", "starting_structure": "a calculated one from the Alexandria database"}, "ground_state": {"method": "r²SCAN", "program": "dft", "energy_above_hull_meV_per_atom": 116, "magnetic_order": "none"}, "notes_on_the_results": {"notes": ["The free electrons' plasma energy is 3.04 eV (3.3 at 50° from c, 3.1 at 39° from b and 2.8 at 36° from a). The plasmon is given for light polarised in the direction in which the crystal conducts best. That polarisation's ε₁ first rises through zero at 2.07 eV, but with an ε₂ of 32 that is too damped to count as a plasmon. That polarisation has no plasmon up to 24 eV.", "For light polarised in the direction in which the crystal conducts best, the ε₂ of the transitions between bands is already over 1 at 0.3 eV, the lowest energy that is looked at, so no onset is given.", "At 633 nm, by axis, ε is −5.6 + 35i at 44° from c, 1.3 + 30i at 25° from a and 9.3 + 33i at 20° from b. Depending on the polarisation, the reflectance runs from 58 to 65%, a contrast of 6 points by the unrounded values.", "The absorption of a small sphere of it in water has no strong, clear peak between 0.5 and 5 eV, but rises to 53 μm² per μm³ by 5 eV. The sphere's plasmon needs ε₁ near −3.5 and a small ε₂.", "From 0.3 eV, the lowest energy that is looked at, to 2.78 eV, ε₁ is negative for one polarisation and positive for another. But to count as hyperbolic it has to be larger in size than ε₂ in both, and no such range is 0.05 eV wide. Within that stretch it comes nearest at 1.64 eV, where ε is −10 + 39i at 30° from c and 9.6 + 35i at 23° from b."]}, "run_times": {"this_property": ["r²SCAN single point with independent-particle optics (9 atoms, 600 k-points, 150-point k-mesh for the optics, 159 bands, k·p interpolation between the k-points): 67 s on 16 vCPUs (AMD EPYC)."]}}